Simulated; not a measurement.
{"formula": "Sc3Fe2Si3", "space_group": "Cmcm", "property": "electric field gradients and quadrupole couplings", "method": {"name": "r²SCAN", "program": "dft", "known_error": "In our tests on 74 crystals, none a known magnet or with a U, 83 quadrupole couplings lay typically 10% from the measured ones, but small ones can be far off, and in four salts with nearly degenerate d orbitals Fe's Mössbauer splittings were mostly 1.6 to 3 times too large."}, "notes": ["The gradients are for atoms at rest. Vzz is the tensor's principal value of largest size. A coupling is the size of eQVzz/h, for the isotope's tabulated quadrupole moment Q (Stone, IAEA, INDC(NDS)-0833, 2021). A site's number counts its element's sites in the structure's order.", "The gradients are those of the magnetic state, whose order, uneven filling of the orbitals or slight distortion can give a site a gradient or an asymmetry that the structure's symmetry forbids. Where it makes a site's atoms differ, the largest is given. An NQR line leaves out the hyperfine field of that order, which would split it.", "The remaining notes are on the crystal's structure and ground state.", "r²SCAN puts the magnetic metals Cr, Fe and Co too low in energy beside many of their compounds, so one that has been made can seem unstable, most of all where that element is among its competing phases.", "r²SCAN can give a metal moments that are too large, or that the real one lacks, and can choose the wrong order."], "caution": "Some of these results are doubtful; see the notes after them.", "values": {"sites": {"Sc1": {"Vzz_1e21_V_per_m2": -2.49, "asymmetry": 0.13, "Vzz_axis": "along c (towards a neighbouring Si)", "isotope": "45Sc", "quadrupole_coupling_size_MHz": 13.2, "highest_NQR_line_MHz": 2.83}, "Sc2": {"Vzz_1e21_V_per_m2": -0.76, "asymmetry": 0.48, "Vzz_axis": "at 86° to its shortest bond (to Si)", "isotope": "45Sc", "quadrupole_coupling_size_MHz": 4.05, "highest_NQR_line_MHz": 0.848}, "Fe": {"Vzz_1e21_V_per_m2": 3.26, "asymmetry": 0.07}, "Si1": {"Vzz_1e21_V_per_m2": 0.78, "asymmetry": 0.68}, "Si2": {"Vzz_1e21_V_per_m2": 2.85, "asymmetry": 0.68}}}, "structure": {"cell": {"a": 3.964, "b": 9.935, "c": 13.013}, "sites": [["Sc", "4c", 0, 0.1347, 0.25], ["Sc", "8f", 0, 0.417, 0.1129], ["Fe", "8f", 0, 0.2849, 0.583], ["Si", "4c", 0, 0.8297, 0.25], ["Si", "8f", 0, 0.1137, 0.0403]], "relaxed_in": "r²SCAN", "starting_structure": "a calculated one from the Materials Project"}, "ground_state": {"method": "r²SCAN", "program": "dft", "energy_above_hull_meV_per_atom": 4, "magnetic_order": "antiferromagnetic"}, "notes_on_the_results": {"notes": ["At Fe, Si1 and Si2, a coarser mesh of k-points may change the gradient by up to a quarter, or by 0.04 × 10²¹ V/m² where it is small."]}, "run_times": {"this_property": ["r²SCAN single point with electric field gradients, 2 runs (16 atoms, spin-polarised): 90 s (450 k-points) and 2.9 min (864 k-points) on 16 vCPUs (AMD EPYC)."]}}